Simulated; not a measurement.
{"formula": "TlCrP2S7", "space_group": "C2", "property": "effective masses", "method": {"name": "r²SCAN without spin–orbit coupling or phonons, as the bare bands' conductivity masses, averaged over each edge's carriers at 300 K", "program": "The DFT code and BoltzTraP2 26.3.1"}, "notes": ["A carrier's mass is the harmonic mean over directions.", "The distance to the next band is the least at one k-point, among the states within 0.1 eV of the edge.", "The moments are held in their order, which a real crystal may have lost at 300 K. Another order, even of nearly the same energy, can halve or double a heavy mass.", "The remaining notes are on the crystal's structure and ground state.", "r²SCAN can choose the wrong magnetic order, or give one to a crystal that really has none."], "caution": "Some of these results are doubtful; see the notes after them.", "structure": {"cell": {"a": 8.573, "b": 9.659, "c": 6.368, "beta": 96.98}, "sites": [["Tl", "2a", 0, 0, 0], ["Cr", "2b", 0, 0.6089, 0.5], ["P", "4c", 0.2022, 0.2625, 0.5787], ["S", "2b", 0, 0.1333, 0.5], ["S", "4c", 0.1453, 0.4366, 0.7259], ["S", "4c", 0.1628, 0.6373, 0.219], ["S", "4c", 0.1798, 0.779, 0.6762]], "relaxed_in": "r²SCAN", "starting_structure": "a calculated one from the Open Quantum Materials Database"}, "values": {"electron_mass_mₑ": 3.9, "electron_masses_by_direction_mₑ": {"along b": 1.6, "along c": 9.1, "normal to the bc plane": 29}, "electron_density_of_states_mass_mₑ": 5.0, "effective_density_of_conduction_states_at_300_K_per_cm3": 2.8e+20, "distance_to_the_next_conduction_band_of_its_spin_eV": 0.05, "hole_mass_mₑ": 3.9, "hole_masses_by_direction_mₑ": {"at 12° from the normal to the ab plane": 2.6, "along b": 4.0, "at 12° from a": 7.5}, "hole_density_of_states_mass_mₑ": 2.7, "effective_density_of_valence_states_at_300_K_per_cm3": 1.1e+20, "distance_to_the_next_valence_band_of_its_spin_eV": 0.05}, "ground_state": {"method": "r²SCAN", "program": "dft", "energy_above_hull_meV_per_atom": 0, "magnetic_order": "antiferromagnetic"}, "notes_on_the_results": {"notes": ["The magnetic cell is twice as large as the crystal's primitive cell. That folds the bands, so the next band can be the same one, brought from another wavevector.", "The remaining notes are on the crystal's structure and ground state.", "Without a U, the gap in r²SCAN of a compound with moments on an open d shell can be several times too narrow."], "on_the_method": {"known_error": "We have no test on magnets or on bands as narrow as its electrons' and holes', whose masses depend strongly on the functional, and whose real carriers often hop as small polarons."}}, "run_times": {"this_property": ["r²SCAN single point with band energies, 5 runs (22 atoms, 80 k-points, spin-polarised): from 37 s (bands at 38 k-points) to 4.5 min (bands at 320 k-points) on 16 vCPUs (Intel Xeon), summing to 10 min.", "BoltzTraP2, band interpolation and Boltzmann transport (22 atoms, 16 bands, 482 irreducible k-points): 9 s on 4 vCPUs (Intel Xeon).", "Together these used 2.8 vCPU-hours."]}}